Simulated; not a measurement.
{"formula": "Ba7Se5S", "space_group": "Cmcm", "property": "Bader charges", "method": {"name": "r²SCAN+rVV10, with Bader's analysis of the density", "program": "our DFT code", "known_error": "In our tests on over 100 crystals, our DFT code's and VASP's mean charges of an element differed by 0.01 e in the median, and by about 0.3 e at most, in perchlorates, where our DFT code's match a calculation with all the electrons."}, "notes": ["Sites are numbered by element in the order of the structure's list, and are given only where an element's atoms differ by 0.05 e or more.", "A Bader charge is not an oxidation state: in a salt it's usually smaller, and in an alloy it also counts how the atoms share the space.", "Our own script averages the atoms' charges, and gives any maximum of the density on a bond between two like atoms of a non-metal or metalloid to those atoms.", "Electrons between the atoms, as in an electride, count as an atom's unless the density has a maximum there.", "The remaining notes are on the crystal's structure and ground state.", "r²SCAN+rVV10 can give a metal moments that are too large, or that the real one lacks, and can choose the wrong order."], "caution": "The crystal's structure or ground state is in some doubt; see the notes after the results.", "structure": {"cell": {"a": 4.586, "b": 15.241, "c": 27.349}, "sites": [["Ba", "4c", 0, 0.4497, 0.25], ["Ba", "8f", 0, 0.0855, 0.6063], ["Ba", "8f", 0, 0.1852, 0.1811], ["Ba", "8f", 0, 0.3618, 0.536], ["Se", "4a", 0, 0, 0], ["Se", "8f", 0, 0.2747, 0.0756], ["Se", "8f", 0, 0.4517, 0.646], ["S", "4c", 0, 0.7951, 0.25]], "relaxed_in": "r²SCAN+rVV10", "starting_structure": "a calculated one from the Alexandria database"}, "values": {"mean_charges_e": {"Ba": 1.3, "Se": -1.48, "S": -1.54}, "charges_of_unlike_sites_e": {"Ba1": 1.21, "Ba2": 1.35, "Ba3": 1.23, "Ba4": 1.37}, "mean_basin_volumes_Å3": {"Ba": 31.2, "Se": 42.2, "S": 44.3}, "electrons_outside_the_atoms_per_formula_unit": 0.16}, "ground_state": {"method": "r²SCAN+rVV10", "program": "our DFT code", "energy_above_hull_meV_per_atom": 83, "magnetic_order": "ferromagnetic", "kind_of_order_is_decided_in_this_method": false}, "notes_on_the_results": {"notes": ["The density has maxima away from the nuclei, whose 0.16 electrons per formula unit belong to no atom.", "The remaining notes are on the crystal's structure and ground state.", "The magnetic order is undecided, since a rougher run with opposed spins, which are slight within the atomic spheres, ended near or below parallel spins and wasn't followed up."]}, "run_times": {"this_property": ["Our DFT code, r²SCAN+rVV10 single point with Bader charges (26 atoms, 96 k-points, spin-polarised): 2.2 min on 16 vCPUs (AMD EPYC)."]}}